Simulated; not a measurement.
{"formula": "La2CoIrN", "space_group": "P4/mmm", "property": "electric field gradients and quadrupole couplings", "method": {"name": "r²SCAN", "program": "dft", "known_error": "In our tests on 74 crystals, none a known magnet or with a U, 83 quadrupole couplings lay typically 10% from the measured ones, but small ones can be far off, and in four salts with nearly degenerate d orbitals Fe's Mössbauer splittings were mostly 1.6 to 3 times too large."}, "notes": ["Spin–orbit coupling is left out, which can move the gradients at and beside Ir. In our tests it moved some heavy elements' by next to nothing, and Bi's in Bi₂Se₃ by over half.", "The gradients are those of the magnetic state, whose order, uneven filling of the orbitals or slight distortion can give a site a gradient or an asymmetry that the structure's symmetry forbids.", "The remaining notes are on the crystal's structure and ground state.", "r²SCAN can give a metal moments that are too large, or that the real one lacks, and can choose the wrong order.", "r²SCAN puts the magnetic metals Cr, Fe and Co too low in energy beside many of their compounds, so this crystal's energy above the hull may be too high."], "caution": "Some of these results are doubtful; see the notes after them.", "structure": {"cell": {"a": 5.149, "c": 3.658}, "sites": [["La", "2e", 0, 0.5, 0.5], ["Co", "1a", 0, 0, 0], ["Ir", "1c", 0.5, 0.5, 0], ["N", "1b", 0, 0, 0.5]], "relaxed_in": "r²SCAN", "starting_structure": "a calculated one from the Alexandria database"}, "values": {"sites": null}, "ground_state": {"method": "r²SCAN", "program": "dft", "energy_above_hull_meV_per_atom": 177, "magnetic_order": "antiferromagnetic"}, "notes_on_the_results": {"notes": ["The gradients are for atoms at rest. Vzz is the tensor's principal value of largest size, in 10²¹ V/m², and η its asymmetry. C_Q is the size of eQVzz/h, for ¹⁹¹Ir, which has spin 3/2 and Q = +816 mb (Stone, IAEA, INDC(NDS)-0833, 2021). None is given as a value, since a gradient at Ir didn't settle.", "The gradient at Ir didn't settle, since its Vzz of about +0.05 changes by 0.36 on a coarser mesh of k-points.", "Vzz at other sites: La −23.7, Co −11.8, N +0.88.", "At another element's site that isn't called unsure, a coarser mesh of k-points may change the gradient by up to a quarter, or by 0.04 × 10²¹ V/m² where it is small."]}, "run_times": {"this_property": ["r²SCAN single point with electric field gradients, 2 runs (10 atoms, spin-polarised, 800 eV cutoff): 1.8 min (980 k-points) and 3.4 min (1,920 k-points) on 16 vCPUs (Intel Xeon)."]}}